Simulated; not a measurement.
{"formula": "YPd2F8", "space_group": "C2/m", "property": "electric field gradients and quadrupole couplings", "method": {"name": "r²SCAN", "program": "dft", "known_error": "In our tests on 74 crystals, none a known magnet or with a U, 83 quadrupole couplings lay typically 10% from the measured ones, but small ones can be far off, and in four salts with nearly degenerate d orbitals Fe's Mössbauer splittings were mostly 1.6 to 3 times too large."}, "notes": ["The gradients are for atoms at rest. Vzz is the tensor's principal value of largest size. A site's number counts its element's sites in the structure's order.", "The gradients are those of the magnetic state, whose order, uneven filling of the orbitals or slight distortion can give a site a gradient or an asymmetry that the structure's symmetry forbids. Where it makes a site's atoms differ, the largest is given.", "The remaining notes are on the crystal's structure and ground state.", "Without a U, r²SCAN can turn an insulating oxide or halide with moments into a metal.", "r²SCAN can give a metal moments that are too large, or that the real one lacks, and can choose the wrong order."], "caution": "Some of these results are doubtful; see the notes after them.", "values": {"sites": {"Y": {"Vzz_1e21_V_per_m2": 4.54, "asymmetry": 0.16}, "Pd": {"Vzz_1e21_V_per_m2": null}, "F1": {"Vzz_1e21_V_per_m2": 14.8, "asymmetry": 0.12, "Vzz_axis": "along a (towards a neighbouring Pd)"}, "F2": {"Vzz_1e21_V_per_m2": 15.2, "asymmetry": 0.81, "Vzz_axis": "towards a neighbouring Pd"}, "F3": {"Vzz_1e21_V_per_m2": 15.1, "asymmetry": 0.11, "Vzz_axis": "towards a neighbouring Pd"}}}, "structure": {"cell": {"a": 9.282, "b": 7.097, "c": 4.913, "beta": 99.37}, "sites": [["Y", "2a", 0, 0, 0], ["Pd", "4i", 0.3792, 0, 0.738], ["F", "4i", 0.1666, 0, 0.7388], ["F", "4i", 0.4099, 0, 0.2527], ["F", "8j", 0.1188, 0.2224, 0.2506]], "relaxed_in": "r²SCAN", "starting_structure": "a calculated one from the Alexandria database"}, "ground_state": {"method": "r²SCAN", "program": "dft", "energy_above_hull_meV_per_atom": 111, "magnetic_order": "antiferromagnetic"}, "notes_on_the_results": {"notes": ["In 10²¹ V/m², Vzz comes out as −21.4 (asymmetry 0.06) at Pd. That isn't given as a value, since it's what is left of large parts that cancel, on which our codes have disagreed.", "By Löwdin's projections, F1's p orbital along the axis of Vzz holds 1.73 electrons, and the two across it 1.93 each on average; F2's p orbital along the axis of Vzz holds 1.71 electrons, and the two across it 1.93 each on average; F3's p orbital along the axis of Vzz holds 1.73 electrons, and the two across it 1.93 each on average. These counts move charge from anions to cations, so they compare only between sites with like neighbours, and to about 0.03 electron. In our tests such counts followed large changes of a gradient, but not always those of about 10%.", "At Y, a coarser mesh of k-points may change the gradient by up to a quarter, or by 0.04 × 10²¹ V/m² where it is small.", "Where the asymmetry is near 1, Vzz's sign and axis say little.", "The remaining notes are on the crystal's structure and ground state.", "The ground state's Fermi level lies about 0.5 eV below a gap of about 0.4 eV, with 1 hole between them for every 11 atoms."]}, "run_times": {"this_property": ["r²SCAN single point with electric field gradients, 2 runs (11 atoms, spin-polarised): 55 s (600 k-points) and 2.1 min (1,344 k-points) on 16 vCPUs (AMD EPYC).", "r²SCAN single point (11 atoms, 600 k-points, spin-polarised): 62 s on 16 vCPUs (AMD EPYC).", "Together these used 66 vCPU-minutes."]}}